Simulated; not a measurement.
{"formula": "Zr2Fe3Ge", "space_group": "P6_3/mmc", "property": "core-level shift in X-ray photoemission", "of": {"line": "Ge 3d", "reference": "germanium, in space group 227"}, "method": {"name": "r²SCAN without spin–orbit coupling, with a core electron lifted to the Fermi level on one atom in a supercell of 36 atoms, and the valence electrons relaxed (ΔSCF). Our own script subtracts the reference crystal's result", "program": "VASP 6.6.1, with our DFT code and pydefect 0.10.1 for a charged supercell's images", "known_error": "Our only tests on magnets were ten lines of Fe, Co, Ni, NiO, Co₃Sn₂S₂, CuBi₂O₄ and VN (to which r²SCAN gives moments), of which divalent Cu's lay 1.5 eV below the measured one, and the others from 0.7 below to 0.4 above, while in ionic oxides without moments most lines were about 1 eV too high."}, "notes": ["The reference is counted from its valence band's top, so the shift is higher than it would be from its Fermi level, by up to its gap. The reference's hole is corrected for its periodic images, and that is subtracted with it.", "A positive shift is a higher binding energy than the reference's. The initial-state part is from the level's depth in the ground state, and the screening part is positive where the hole is screened less well than in the reference. Satellites, vibrations and surfaces are left out.", "The level's depth is from the crystal's own cell, and the screening part from two runs of the supercell with the same settings, with the hole and without. There the hole's atom is a species of its own, and the others may have softer PAW files.", "The reference was calculated at its measured structure.", "The remaining notes are on the crystal's structure and ground state.", "r²SCAN puts the magnetic metals Cr, Fe and Co too low in energy beside many of their compounds, so one that has been made can seem unstable, most of all where that element is among its competing phases.", "r²SCAN can give a metal moments that are too large, or that the real one lacks, and can choose the wrong order."], "values": {"binding_energy_from_the_fermi_level_eV": 28.49, "binding_energy_shift_eV": -0.87, "initial_state_part_eV": -0.62, "screening_part_eV": -0.25, "counted_from": "the Fermi level", "reference_counted_from": "the valence band's top"}, "structure": {"cell": {"a": 5.016, "c": 8.312}, "sites": [["Zr", "4f", "1/3", "2/3", 0.0646], ["Fe", "6h", 0.8286, 0.6572, 0.25], ["Ge", "2a", 0, 0, 0]], "relaxed_in": "r²SCAN", "starting_structure": "a calculated one from the Materials Project"}, "ground_state": {"method": "r²SCAN", "program": "our DFT code", "energy_above_hull_meV_per_atom": 40, "magnetic_order": "ferrimagnetic"}, "notes_on_the_results": {"notes": ["The spins were started in the crystal's ferrimagnetic order. The reference, germanium, is calculated with no moments allowed, so any shift includes what the moments themselves do."]}, "run_times": {"this_property": ["Our DFT code, r²SCAN DFPT permittivity and Born charges with their ground state (2 atoms, 9×9×9 k-mesh, further k-points of its own for the field's response): 6 s on 4 vCPUs (AMD EPYC).", "pydefect, image-charge correction: 3 s on 4 vCPUs (AMD EPYC).", "Its runs, timed or not, include those on its reference."]}}